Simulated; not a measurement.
{"formula": "GaP", "space_group": "F-43m", "property": "relaxed structure and ground state", "method": {"name": "r²SCAN+D3", "program": "dft", "in_general": "The crystal is relaxed with density functional theory in a plane-wave PAW code, using r²SCAN+D3, with spin. That is r²SCAN, a meta-GGA functional, with the D3(BJ) correction for dispersion forces. DFT starts from a learned potential's guess (PET-MAD or PET-OMat) where that lies near the starting structure, and from the starting structure too where the guess goes far. A few collinear magnetic orders are tried wherever a moment survives, and the relaxation keeps the starting symmetry unless such an order lowers it. All this is at 0 K, for perfectly ordered crystals, without zero-point energy, spin–orbit coupling or a Hubbard U. D3 adds an attraction between pairs of atoms, whose strength goes by their elements and their numbers of neighbours. It is used with Becke–Johnson damping and without its three-body term. D4 has one, but its pair terms differ too, since they depend on charges and have other fitted numbers. In the binding between layers, chains or molecules, that difference outweighed the triples in about half of 38 crystals that we compared. For some elements the pairs' strength can change abruptly with the number of neighbours, which put steps of up to 75 meV per atom in the energies of their measured crystals as we scaled the cells. Such steps turned up with Cr, Mn, Fe, Co, Ni, Ge, Mo, Tc, Ru, Pd, In, Sn, W, Re, Tl and Pb, though seldom with some of them."}, "values": {"volume_Å3_per_atom": 19.99, "density_g_per_cm3": 4.18, "formation_energy_eV_per_atom": -0.523, "band_gap_eV": 1.82, "least_direct_gap_eV": 2.48, "magnetic_order": "none"}, "structure": {"cell": {"a": 5.428}, "sites": [["Ga", "4a", 0, 0, 0], ["P", "4c", 0.25, 0.25, 0.25]], "relaxed_in": "r²SCAN+D3", "starting_structure": "a measured one from the Crystallography Open Database", "before_relaxation": {"space_group": "F-43m", "cell": {"a": 5.45}, "sites": [["Ga", "4a", 0, 0, 0], ["P", "4c", 0.25, 0.25, 0.25]]}}, "measured": ["Measured at an unlisted temperature: a = 5.450 Å (Wyckoff, Crystal Structures, volume 1, 1963; COD 9008846). The relaxed volume is 1.2% smaller."], "notes_on_the_results": {"notes": ["Relaxed GaP: space group F-43m, 2 atoms in the primitive cell, 19.99 Å³ per atom, 4.18 g/cm³", "Neighbours: Ga has 4 P at 2.35 Å [GaP₄ tetrahedron]. P has 4 Ga at 2.35 Å. The shortest Ga–Ga distance is 3.84 Å.", "Formation energy: −0.523 eV per atom, from α-Ga (space group Cmce) and black P (space group Cmce; measured enthalpies start from red P or else from white P, which lies higher).", "Magnetism: no moments survive from a start with parallel spins.", "Band gap (r²SCAN+D3): 1.82 eV, indirect, from Γ to a point near k = (0.85, 0, 0). The least direct gap is 2.48 eV, at Γ. Here k is in the reciprocal axes of the conventional cell."]}, "run_times": {"this_calculation": ["r²SCAN+D3 single point, 2 runs (2 atoms): 2 s (6×6×6 k-mesh, spin-polarised) and 2 s (1,024 k-points) on 4 vCPUs (Intel Xeon).", "r²SCAN+D3 relaxation (2 atoms, 6×6×6 k-mesh, 4 steps): 4 s on 4 vCPUs (Intel Xeon).", "r²SCAN+D3 single point with band energies, 3 runs (2 atoms, 6×6×6 k-mesh): from 1 s (bands at 69 k-points) to 2 s (bands at 8 k-points) on 4 vCPUs (Intel Xeon), summing to 4 s.", "s-dftd3, D3 dispersion energies at several volumes (2 atoms): 1 s on 4 vCPUs (AMD EPYC).", "Together these used 52 vCPU-seconds."]}}